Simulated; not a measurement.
{"formula": "Ag2ZrF6", "space_group": "P2_1/c", "property": "effective masses", "method": {"name": "r²SCAN without spin–orbit coupling or phonons, as the bare bands' conductivity masses, averaged over each edge's carriers at 300 K", "program": "The DFT code and BoltzTraP2 26.3.1", "known_error": "We have no test on bands as narrow as its holes', whose masses depend strongly on the functional, and whose real carriers often hop as small polarons, while in our tests the electrons' masses of 12 semiconductors were 8% off HSE06's."}, "notes": ["A carrier's mass is the harmonic mean over directions.", "The distance to the next band is the least at one k-point, among the states within 0.1 eV of the edge.", "Values are capped at 50 mₑ. A heavier mass is only rough, and the interpolation's noise can make it far too light.", "Coordinates of k are in the reciprocal axes of the conventional cell.", "The remaining notes are on the crystal's structure and ground state.", "r²SCAN puts Cu's and Ag's filled d levels too high, so such a compound's gap is typically 1 to 2 eV too narrow, and can close."], "caution": "The crystal's structure or ground state is in some doubt; see the notes after the results.", "values": {"electron_mass_mₑ": 0.62, "electron_masses_by_direction_mₑ": {"at 6° from the normal to the bc plane": 0.58, "along b": 0.63, "at 6° from c": 0.66}, "electron_density_of_states_mass_mₑ": 0.61, "effective_density_of_conduction_states_at_300_K_per_cm3": 1.2e+19, "conduction_bottom_at": "Γ", "distance_to_the_next_conduction_band_eV": 1.58, "hole_mass_mₑ": 14, "hole_masses_by_direction_mₑ": {"along b": 5.7, "at 4° from a": 30, "at 4° from the normal to the ab plane": "over 50"}, "hole_density_of_states_mass_mₑ": 17, "effective_density_of_valence_states_at_300_K_per_cm3": 1.7e+21, "valence_top_at": "near k = (0.33, 0, −0.33)", "distance_to_the_next_valence_band_eV": 0.0}, "structure": {"cell": {"a": 5.923, "b": 6.027, "c": 9.687, "beta": 118.16}, "sites": [["Ag", "4e", 0.3236, 0.0721, 0.7697], ["Zr", "2a", 0, 0, 0], ["F", "4e", 0.0371, 0.106, 0.2069], ["F", "4e", 0.2445, 0.7531, 0.6079], ["F", "4e", 0.3136, 0.1794, 0.0401]], "relaxed_in": "r²SCAN", "starting_structure": "a calculated one from the Alexandria database"}, "ground_state": {"method": "r²SCAN", "program": "dft", "energy_above_hull_meV_per_atom": 80, "magnetic_order": "none"}, "notes_on_the_results": {"notes": ["Holes, whose edge lies at a point near k = (0.33, 0, −0.33): 5.74 mₑ along b, 29.7 at 4° from a and 87 at 4° from the normal to the ab plane, with a harmonic mean of 13.7. Their density-of-states mass, with all bands and valleys, is 16.9 mₑ. At the edge's own wavevector, the next band lies 0.03 eV lower. Among the states within 0.1 eV of the edge, that vertical distance falls to zero.", "The remaining notes are on the crystal's structure and ground state.", "The crystal lies 80 meV per atom above another structure of this formula, one built by analogy with a form of K₂ZrF₆, in space group C2/c."]}, "run_times": {"this_property": ["r²SCAN single point with band energies, 5 runs (18 atoms, 36 k-points): from 7 s (bands at 55 k-points) to 22 s (bands at 320 k-points) on 16 vCPUs (AMD EPYC), summing to 80 s.", "r²SCAN single point with band energies (18 atoms, 36 k-points, bands at 1 k-point): 11 s on 4 vCPUs (AMD EPYC).", "BoltzTraP2, band interpolation and Boltzmann transport (18 atoms, 11 bands, 453 irreducible k-points): 7 s on 4 vCPUs (Intel Xeon).", "Together these used 23 vCPU-minutes."]}}